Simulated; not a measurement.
{"formula": "TlHgSbCl6", "space_group": "P-31c", "property": "electric field gradients and quadrupole couplings", "method": {"name": "r²SCAN+rVV10", "program": "dft", "known_error": "These runs use's own PAW data, which differ from the ground state's."}, "notes": ["The gradients are for atoms at rest. Vzz is the tensor's principal value of largest size. A coupling is the size of eQVzz/h, for the isotope's tabulated quadrupole moment Q (Stone, IAEA, INDC(NDS)-0833, 2021).", "Spin–orbit coupling is left out, which can move the gradients at and beside Tl, Hg and Sb. In our tests it moved some heavy elements' by next to nothing, and Bi's in Bi₂Se₃ by over half.", "We haven't compared a gradient at Tl and Hg with measurement, so the known error doesn't cover it.", "The remaining notes are on the crystal's structure and ground state.", "Without spin–orbit coupling, the gap in r²SCAN+rVV10 of a halide of Tl or Pb is typically about 10% too narrow."], "structure": {"cell": {"a": 6.924, "c": 13.351}, "sites": [["Tl", "2b", 0, 0, 0], ["Hg", "2c", "1/3", "2/3", 0.25], ["Sb", "2d", "2/3", "1/3", 0.25], ["Cl", "12i", 0.0013, 0.3739, 0.6344]], "relaxed_in": "r²SCAN+rVV10", "starting_structure": "a calculated one from the Alexandria database"}, "values": {"sites": {"Tl": {"Vzz_1e21_V_per_m2": -0.49, "asymmetry": 0.0}, "Hg": {"Vzz_1e21_V_per_m2": 0.46, "asymmetry": 0.0, "Vzz_axis": "along c", "isotope": "201Hg", "quadrupole_coupling_size_MHz": 4.33, "highest_NQR_line_MHz": 2.16}, "Sb": {"Vzz_1e21_V_per_m2": 0.47, "asymmetry": 0.0, "isotope": "121Sb", "quadrupole_coupling_size_MHz": 6.17, "highest_NQR_line_MHz": 1.85}, "Cl": {"Vzz_1e21_V_per_m2": -10.2, "asymmetry": 0.45, "isotope": "35Cl", "quadrupole_coupling_size_MHz": 20.2, "highest_NQR_line_MHz": 10.4}}}, "ground_state": {"method": "r²SCAN+rVV10", "program": "dft", "energy_above_hull_meV_per_atom": 65, "magnetic_order": "none"}, "run_times": {"this_property": ["r²SCAN+rVV10 single point with electric field gradients (18 atoms, 75 k-points): 24 s on 4 vCPUs (Intel Xeon)."]}}